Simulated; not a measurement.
{"formula": "Zn2GeSe4", "space_group": "I-42m", "property": "electric field gradients and quadrupole couplings", "method": {"name": "r²SCAN", "program": "dft", "known_error": "In our tests on 74 crystals, 83 quadrupole couplings of various elements lay typically 10% from the measured ones, and within 25% four times in five, though small ones can be far off."}, "notes": ["The gradients are for atoms at rest. Vzz is the tensor's principal value of largest size. A coupling is the size of eQVzz/h, for the isotope's tabulated quadrupole moment Q (Stone, IAEA, INDC(NDS)-0833, 2021).", "The remaining notes are on the crystal's structure and ground state.", "The gap in r²SCAN is typically 20 to 30% too narrow, by our tests."], "structure": {"cell": {"a": 5.699, "c": 10.571}, "sites": [["Zn", "4d", 0, 0.5, 0.25], ["Ge", "2a", 0, 0, 0], ["Se", "8i", 0.2484, 0.2484, 0.3833]], "relaxed_in": "r²SCAN", "starting_structure": "a calculated one from the Materials Project"}, "values": {"sites": {"Zn": {"Vzz_1e21_V_per_m2": 0.47, "asymmetry": 0.0, "Vzz_axis": "along c", "isotope": "67Zn", "quadrupole_coupling_size_MHz": 1.38, "highest_NQR_line_MHz": 0.414}, "Ge": {"Vzz_1e21_V_per_m2": 0.24, "asymmetry": 0.0, "isotope": "73Ge", "quadrupole_coupling_size_MHz": 1.14, "highest_NQR_line_MHz": 0.189}, "Se": {"Vzz_1e21_V_per_m2": 29.0, "asymmetry": 0.65}}}, "ground_state": {"method": "r²SCAN", "program": "dft", "energy_above_hull_meV_per_atom": 10, "magnetic_order": "none"}, "run_times": {"this_property": ["r²SCAN single point with electric field gradients (7 atoms, 245 k-points): 12 s on 4 vCPUs (AMD EPYC)."]}}